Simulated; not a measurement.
{"formula": "TlTiHF6", "space_group": "P1", "property": "electric field gradients and quadrupole couplings", "method": {"name": "r²SCAN", "program": "dft", "known_error": "In our tests on 74 crystals, 83 quadrupole couplings of various elements lay typically 10% from the measured ones, and within 25% four times in five, though small ones can be far off."}, "notes": ["The gradients are for atoms at rest. Vzz is the tensor's principal value of largest size. A coupling is the size of eQVzz/h, for the isotope's tabulated quadrupole moment Q (Stone, IAEA, INDC(NDS)-0833, 2021). A site's number counts its element's sites in the structure's order.", "Spin–orbit coupling is left out, which can move the gradients at and beside Tl. In our tests it moved some heavy elements' by next to nothing, and Bi's in Bi₂Se₃ by over half.", "We haven't compared a gradient at Tl with measurement, so the known error doesn't cover it.", "Our tests had no ²H.", "The remaining notes are on the crystal's structure and ground state.", "The gap of a halide in r²SCAN is typically 25 to 35% too narrow, by our tests."], "caution": "The crystal's structure or ground state is in some doubt; see the notes after the results.", "values": {"sites": {"Tl": {"Vzz_1e21_V_per_m2": -3.16, "asymmetry": 0.31}, "Ti": {"Vzz_1e21_V_per_m2": -5.25, "asymmetry": 0.6, "Vzz_axis": "towards a neighbouring F", "isotope": "49Ti", "quadrupole_coupling_size_MHz": 31.3, "highest_NQR_line_MHz": 6.47}, "H": {"Vzz_1e21_V_per_m2": 1.07, "asymmetry": 0.09, "isotope": "2H", "quadrupole_coupling_size_MHz": 0.074, "highest_NQR_line_MHz": 0.057}, "F1": {"Vzz_1e21_V_per_m2": 9.0, "asymmetry": 0.37}, "F2": {"Vzz_1e21_V_per_m2": 4.79, "asymmetry": 0.28}, "F3": {"Vzz_1e21_V_per_m2": 13.0, "asymmetry": 0.39}, "F4": {"Vzz_1e21_V_per_m2": 4.93, "asymmetry": 0.56}, "F5": {"Vzz_1e21_V_per_m2": 4.93, "asymmetry": 0.5}, "F6": {"Vzz_1e21_V_per_m2": 5.03, "asymmetry": 0.28}}}, "structure": {"cell": {"a": 4.78, "b": 5.391, "c": 5.338, "alpha": 101.14, "beta": 95.48, "gamma": 97.44}, "sites": [["Tl", "1a", 0, 0, 0], ["Ti", "1a", 0.505, 0.4465, 0.5616], ["H", "1a", 0.0216, 0.6075, 0.3713], ["F", "1a", -0.186, 0.6832, 0.46], ["F", "1a", 0.212, 0.2247, 0.6148], ["F", "1a", 0.2043, 0.5432, 0.2932], ["F", "1a", 0.5753, 0.2224, 0.2785], ["F", "1a", 0.4205, 0.7382, 0.7602], ["F", "1a", 0.7511, 0.3871, 0.8086]], "relaxed_in": "r²SCAN", "starting_structure": "a calculated one from the Alexandria database"}, "ground_state": {"method": "r²SCAN", "program": "dft", "energy_above_hull_meV_per_atom": 11, "magnetic_order": "none"}, "notes_on_the_results": {"notes": ["The remaining notes are on the crystal's structure and ground state.", "The crystal's relaxation moved far from the starting structure."]}, "run_times": {"this_property": ["r²SCAN single point with electric field gradients (9 atoms, 315 k-points): 17 s on 16 vCPUs (Intel Xeon)."]}}